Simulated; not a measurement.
{"formula": "Na3Mn2SbO6", "space_group": "C2/m", "property": "surface energy and band edges", "of": {"face": "(0 1 0)", "termination": "NaMn, with 2 O at 0.15 Å beneath it as cut"}, "method": {"name": "r²SCAN+U (U = 1.7 eV on Mn) on a slab, with HSE06 for the band edges that are marked so", "program": "dft", "known_error": "Magnets with a gap are untested, and on ten faces of other crystals ionisation energies were on average 0.8 eV too low in r²SCAN and 0.4 eV off in HSE06, and up to 1.7 and 1.1 too low. No slab in those tests had a U."}, "notes": ["The slab was started in the crystal's magnetic order, and no other was tried at the face.", "The moments are sizes, for each element's outermost atoms, however deep those lie. Each is within a sphere whose radius is about 0.4 of its atom's shortest bond, so a change in that bond at the face changes the value by that alone.", "The cut breaks 13.5 Mn–O (2.22 Å) and 13.5 Na–O (2.49 Å) bonds per nm², for the two new faces together.", "With a U, the d or f electrons at a face may have several states, and no other was sought.", "The slab is bare and stoichiometric. A learned potential (PET-OMat) chose its cut and starting positions, from which r²SCAN+U relaxed it, with its middle held. A reconstruction may have been missed.", "The values leave out spin–orbit coupling.", "The remaining notes are on the crystal's structure and ground state.", "In our tests on oxides of divalent Mn or Ni, the gap in r²SCAN with a U was mostly too narrow, by up to 1.8 eV.", "r²SCAN+U can choose the wrong magnetic order, or give one to a crystal that really has none."], "values": {"surface_energy_J_per_m2": 0.93, "ionisation_energy_eV": 3.9, "electron_affinity_eV": 2.09, "ionisation_energy_hse06_eV": 4.45, "electron_affinity_hse06_eV": 1.72, "gap_at_face_eV": 1.81, "tensile_surface_stress_averaged_over_directions_N_per_m": 1.0, "outer_atoms_move_out_from_slab_middle_A": {"Mn": -0.2, "Na": 0.01}, "moment_within_spheres_of_topmost_atoms_μB": {"Mn": 3.95}, "their_moment_within_spheres_in_the_crystal_μB": {"Mn": 4.26}}, "structure": {"cell": {"a": 5.502, "b": 9.498, "c": 5.689, "beta": 109.13}, "sites": [["Na", "2a", 0, 0, 0], ["Na", "4g", 0, 0.3285, 0], ["Mn", "4h", 0, 0.1663, 0.5], ["Sb", "2d", 0, 0.5, 0.5], ["O", "4i", 0.2651, 0, 0.7063], ["O", "8j", 0.2224, 0.3471, 0.7102]], "relaxed_in": "r²SCAN+U (U = 1.7 eV on Mn)", "starting_structure": "a measured one from the Crystallography Open Database", "slab": {"atoms": 60, "thickness_A": 23.7, "surface_cell": {"a": 5.5, "b": 5.69, "gamma": 109.1}}}, "ground_state": {"method": "r²SCAN+U", "program": "dft", "energy_above_hull_meV_per_atom": 0, "magnetic_order": "antiferromagnetic"}, "run_times": {"this_property": ["The learned potential PET-OMat, first guess at the structure, which DFT may not use (12 atoms): 12 s on 4 vCPUs (AMD EPYC).", "The learned potential PET-OMat, screening and relaxations of candidate slabs, 3 runs (at most 96 atoms): from 39 s (1 face) to 6.0 min (16 faces) on 16 vCPUs, summing to 7.4 min.", "r²SCAN+U relaxation in a fixed cell, 6 runs (spin-polarised, cell with vacuum): from 31 s (36 atoms, 9 k-points, 5 steps) to 2.1 min (96 atoms, 6 k-points, 4 steps) on 16 vCPUs, summing to 7.7 min.", "r²SCAN+U single point, 9 runs (spin-polarised, cell with vacuum): from 13 s (36 atoms, 9 k-points) to 2.3 min (96 atoms, 9 k-points) on 16 vCPUs, summing to 11 min.", "r²SCAN+U single point, 3 runs (12 atoms, spin-polarised): from 23 s (132 k-points) to 52 s (96 k-points) on 4 vCPUs, summing to 2.0 min.", "r²SCAN+U single point with band energies, 3 runs (spin-polarised, cell with vacuum): from 85 s (60 atoms, 16 k-points, bands at 38 k-points) to 5.0 min (96 atoms, 9 k-points, bands at 17 k-points) on 16 vCPUs, summing to 10 min.", "r²SCAN+U single point with band energies (12 atoms, 63 k-points, bands at 1 k-point, spin-polarised): 24 s on 4 vCPUs (Intel Xeon).", "HSE06 single point with band energies (12 atoms, 63 k-points, bands at 1 k-point, spin-polarised): 32 s on 16 vCPUs (Intel Xeon).", "HSE06 single point, 3 runs (spin-polarised, cell with vacuum): from 1.9 min to 3.3 min (both of those: 60 atoms, 4 k-points) on 16 vCPUs, summing to 7.7 min.", "Together these used 12 vCPU-hours.", "These runs were for 3 cuts of its faces together."]}}